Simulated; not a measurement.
{"formula": "In8GaSn5", "space_group": "I-4", "property": "Bader charges", "method": {"name": "r²SCAN, with Bader's analysis of the density", "program": "our DFT code", "known_error": "In our tests on over 100 crystals, our DFT code's and VASP's mean charges of an element differed by 0.01 e in the median, and by about 0.3 e at most, in perchlorates, where our DFT code's match a calculation with all the electrons."}, "notes": ["Sites are numbered by element in the order of the structure's list, and are given only where an element's atoms differ by 0.05 e or more.", "A Bader charge is not an oxidation state: in a salt it's usually smaller, and in an alloy it also counts how the atoms share the space.", "Our own script averages the atoms' charges, and gives any maximum of the density on a bond between two like atoms of a non-metal or metalloid to those atoms.", "Electrons between the atoms, as in an electride, count as an atom's unless the density has a maximum there.", "The values leave out spin–orbit coupling.", "The remaining notes are on the crystal's structure and ground state.", "r²SCAN puts grey tin, the reference for Sn, about 0.1 eV per atom too far below white tin, the metal (against the real difference in Mehl et al., arXiv:2010.07168). So a metal's formation energy can be about 0.1 eV too high for each Sn atom, as our fit to measured intermetallics also finds, with a wide scatter. That changes its energy above the hull only where elemental Sn is a competing phase."], "caution": "The crystal's structure or ground state is in some doubt; see the notes after the results.", "structure": {"cell": {"a": 9.577, "c": 8.36}, "sites": [["In", "8g", -0.0007, 0.1643, 0.3002], ["In", "8g", 0.1085, 0.2955, 0.9638], ["Ga", "2a", 0, 0, 0], ["Sn", "2c", 0, 0.5, 0.25], ["Sn", "8g", 0.1147, 0.3089, 0.5964]], "relaxed_in": "r²SCAN", "starting_structure": "a calculated one from the Alexandria database"}, "values": {"mean_charges_e": {"In": 0.12, "Ga": -0.18, "Sn": -0.16}, "charges_of_unlike_sites_e": {"In1": 0.15, "In2": 0.09}, "mean_basin_volumes_Å3": {"In": 26.4, "Ga": 21.9, "Sn": 30.0}}, "ground_state": {"method": "r²SCAN", "program": "our DFT code", "energy_above_hull_meV_per_atom": 107, "magnetic_order": "none"}, "notes_on_the_results": {"notes": ["The remaining notes are on the crystal's structure and ground state.", "The crystal's relaxation moved far from the starting structure."]}, "run_times": {"this_property": ["Our DFT code, r²SCAN single point with Bader charges (14 atoms, 256 k-points): 26 s on 16 vCPUs (Intel Xeon)."]}}